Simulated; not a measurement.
{"formula": "TiBe12", "space_group": "I4/mmm", "property": "the elastic constants, and the bulk, shear and Young's moduli, in HSE06+D3", "method": {"name": "small strains in HSE06, starting from the crystal as relaxed in HSE06+D3", "program": "dft", "run_in": "HSE06+D3", "as_run": ["The DFT code strained the relaxed crystal in HSE06+D3. Its stresses are corrected for a coarse k-mesh by runs of r²SCAN+rVV10. r²SCAN+rVV10 has next to no gap there, so a second coarse mesh checks that correction."], "in_general": "The crystal is relaxed in HSE06, with D3 dispersion if its ground state is in HSE06+D3 or has layers, chains or molecules, and strained slightly along each independent direction, in its magnetic order. Each cell's atoms are relaxed on a coarse k-mesh, and r²SCAN's change of stress on a fine one corrects for that, except in magnetic, correlated or nearly gapless insulators. The moduli are Hill's means at 0 K. The DFT code relaxes the crystal and each strained cell's atoms, and gives the stresses. Our own scripts combine them and fit the constants.", "caveats": ["Those differ slightly, which adds to the error of any difference between the runs, and can by itself fail a check."]}, "notes": ["The DFT code strained the relaxed crystal in HSE06+D3. Its stresses are corrected for a coarse k-mesh by runs of r²SCAN+rVV10. r²SCAN+rVV10 has next to no gap there, so a second coarse mesh checks that correction."], "structure": {"cell": {"a": 7.169, "c": 4.041}, "sites": [["Ti", "2a", 0, 0, 0], ["Be", "8f", 0.25, 0.25, 0.25], ["Be", "8i", 0.3516, 0, 0], ["Be", "8j", 0.2829, 0.5, 0]], "relaxed_in": "HSE06+D3", "starting_structure": "a calculated one from the Materials Project"}, "values": {"bulk_modulus_in_HSE06+D3_in_GPa": 143, "shear_modulus_in_HSE06+D3_in_GPa": 168, "Young's_modulus_in_HSE06+D3_in_GPa": 362}, "notes_on_the_results": {"notes": ["Elastic constants in GPa (atoms relaxed under strains of about 2%, x along a and y in the plane of a and b): C₁₁ = 422, C₁₂ = −9.6, C₁₃ = 24.0, C₃₃ = 367, C₄₄ = 158, C₆₆ = 141.", "A polycrystal, by Hill's mean: bulk modulus 143 GPa, shear modulus 168 GPa, Young's modulus 362 GPa, Poisson's ratio 0.08.", "With 192 k-points on the coarse mesh in place of 216, the bulk and shear moduli are 143 and 167 GPa, and single strains' stiffnesses move by up to 3%.", "Held at HSE06+D3's lattice and not its own, and with its atoms relaxed, r²SCAN+rVV10 gives a bulk modulus of 162 GPa and a shear modulus of 167 GPa."], "on_the_method": {"caveats": ["With 192 k-points on the coarse mesh in place of 216, the bulk and shear moduli are 143 and 167 GPa, and single strains' stiffnesses move by up to 3%."]}}, "run_times": {"this_calculation": ["r²SCAN+rVV10 relaxation in a fixed cell for the elastic constants, 5 runs (13 atoms, 14×14×14 k-mesh): from 12 s (3 steps) to 39 s (5 steps) on 16 vCPUs (AMD EPYC), summing to 2.1 min.", "HSE06+D3 relaxation in a fixed cell for the elastic constants, 4 runs (13 atoms, 6×6×6 k-mesh): from 48 s (3 steps) to 2.1 min (4 steps) on 16 vCPUs (AMD EPYC), summing to 5.5 min.", "r²SCAN+rVV10 single point for the elastic constants, 8 runs (13 atoms): from 17 s to 24 s (both of those: 192 k-points) on 4 vCPUs (Intel Xeon), summing to 2.8 min.", "r²SCAN+rVV10 single point for the elastic constants, 4 runs (13 atoms, 14×14×14 k-mesh): 9 to 18 s each on 16 vCPUs, summing to 55 s.", "HSE06+D3 single point for the elastic constants, 4 runs (13 atoms, 192 k-points): 24 to 67 s each on 16 vCPUs, summing to 2.8 min.", "Together these used 3.2 vCPU-hours."]}}